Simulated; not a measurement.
{"formula": "Pt7SnGe2", "space_group": "I4/mmm", "property": "Mössbauer parameters", "of": {"nucleus": "119Sn"}, "method": {"name": "r²SCAN", "program": "dft", "known_error": "In our tests its isomer shifts missed 27 measured ones by 0.12 mm/s on average, and its splittings were typically a quarter off, and too large for tin(II)."}, "notes": ["The parameters are for atoms at rest. Velocities are for the γ ray of 23.87 keV. The splitting has the sign of eQVzz, for the excited level's tabulated quadrupole moment Q of −132 mb (Stone, IAEA, INDC(NDS)-0833, 2021).", "The isomer shift is against CaSnO₃ or SnO₂, from the density at the nucleus by a straight line that is fitted to the measured shifts of 27 sites. How well it ranks similar crystals hasn't been tested.", "Spin–orbit coupling is left out, which can move the gradients at and beside Pt and Sn. In our tests it moved some heavy elements' by next to nothing, and Bi's in Bi₂Se₃ by over half."], "structure": {"cell": {"a": 4.023, "c": 20.309}, "sites": [["Pt", "2a", 0, 0, 0], ["Pt", "4d", 0, 0.5, 0.25], ["Pt", "8g", 0, 0.5, 0.1006], ["Sn", "2b", 0, 0, 0.5], ["Ge", "4e", 0, 0, 0.1743]], "relaxed_in": "r²SCAN", "starting_structure": "a calculated one from the Alexandria database"}, "values": {"sites": {"Sn": {"isomer_shift_mm_per_s": 1.23, "quadrupole_splitting_mm_per_s": -0.01, "Vzz_1e21_V_per_m2": 0.085, "asymmetry": 0, "Vzz_axis": "along c"}}}, "ground_state": {"method": "r²SCAN", "program": "dft", "energy_above_hull_meV_per_atom": 18, "magnetic_order": "none"}, "notes_on_the_results": {"notes": ["By Löwdin's projections, Sn's valence shell holds 1.40 s and 2.65 p electrons, of which the p orbital along the axis of Vzz holds 0.92 electrons, and the two across it 0.87 each on average. These counts move charge from anions to cations, so they compare only between sites with like neighbours, and to about 0.03 electron. In our tests an imbalance of under 0.2 electron followed the gradient poorly. In a few test crystals an s electron was worth about +3.6 mm/s of shift, and a p electron −0.4."]}, "run_times": {"this_property": ["r²SCAN single point with electric field gradients (10 atoms, 2,700 k-points): 18 s on 16 vCPUs (AMD EPYC).", "r²SCAN single point with electric field gradients (10 atoms, 1,152 k-points): 30 s on 4 vCPUs (AMD EPYC).", "r²SCAN single point (10 atoms, 576 k-points): 34 s on 4 vCPUs (AMD EPYC).", "Together these used 9.1 vCPU-minutes."]}}